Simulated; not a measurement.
{"series": "Core levels after adsorption of the hydrides of Si, P, S and Cl on Ir(111), with a quarter layer of O in fcc hollows (2×2)", "what_changes": "the element", "about": "These values are gathered from the members' own records, and the series may have further members that aren't given here. A pair of members is compared in the methods that have both. The methods disagree on it if two put it in opposite orders, each by more than any stated margin, and it's otherwise too close to tell if one is within that margin. Signs are counted likewise. A percentage is null where the mean size is within the margin. Agreement between methods doesn't show that they're right.", "quantities": [{"quantity": "shift of the named atom's line from the free molecule's, in eV", "methods_and_checks": ["Plane-wave PAW DFT in VASP 6.6.1, as the difference of total energies with and without a core hole, corrected on a surface for the hole's periodic images. Each functional takes the same structure, which r²SCAN+rVV10 in our DFT code relaxed, mostly from a learned potential's proposal. Each element's binding energies are tied to one measured line, so the functionals' agreement on their size shows little, and it's their changes between members that test them. The runs have a frozen core, and on our test molecules r²SCAN's 2p shifts of Al, Si, P and S were on average 6 to 7% larger than all-electron PySCF's, by up to 0.6 eV, and some metals' were off by as large a share or more. A small shift whose initial- and final-state parts nearly cancel can be off by a larger one. A member with unlike atoms of an element gives the sort that its note names. Unless the quantity names an element, that atom can be of another element from one member to the next, as the one that binds comes first. Outside metals each face has its own zero, its vacuum level, so a change of binding energy between faces includes that of their potentials, and spectra wouldn't show it as it stands. Members can differ in their site and coverage, and their own records have the known errors."], "members": [{"member": "PH3", "note": "2p3/2 of P in PH3, bonded to 3 H, and to Ir of the surface; counted from free PH3's P bonded to 3 H; its sort is unchecked against measurements", "r²SCAN": -0.66, "RPBE": -0.88, "PBEsol": -0.69}, {"member": "H2S", "note": "2p3/2 of S in H2S, bonded to 2 H, and to Ir of the surface; counted from free H2S's S bonded to 2 H", "r²SCAN": -0.66, "RPBE": -0.89, "PBEsol": -0.69}, {"member": "HCl", "note": "2p3/2 of Cl in HCl, bonded to H, and to Ir of the surface; counted from free HCl's Cl bonded to H", "r²SCAN": -1.5, "RPBE": -1.72, "PBEsol": -1.54}], "agreement": {"margin": 0.1, "all methods": {"on_each_member's_sign": {"agree": 3, "disagree": 0}, "on_each_pair's_order": {"agree": 2, "disagree": 0, "too_close_to_tell": 1}}, "RPBE against r²SCAN": {"on_each_member's_sign": {"agree": 3, "disagree": 0}, "on_each_pair's_order": {"agree": 2, "disagree": 0, "too_close_to_tell": 1}, "mean_difference": -0.223, "mean_absolute_difference_as_percent_of_the_mean_size": 23.8, "mean_absolute_difference_in_changes_between_members_as_percent_of_their_mean_size": 1.2}, "PBEsol against r²SCAN": {"on_each_member's_sign": {"agree": 3, "disagree": 0}, "on_each_pair's_order": {"agree": 2, "disagree": 0, "too_close_to_tell": 1}, "mean_difference": -0.0333, "mean_absolute_difference_as_percent_of_the_mean_size": 3.5, "mean_absolute_difference_in_changes_between_members_as_percent_of_their_mean_size": 1.2}}}, {"quantity": "shift from the substrate's own line, of a surface atom that the species has changed, in eV", "methods_and_checks": ["Plane-wave PAW DFT in VASP 6.6.1, as the difference of total energies with and without a core hole, corrected on a surface for the hole's periodic images. Each functional takes the same structure, which r²SCAN+rVV10 in our DFT code relaxed, mostly from a learned potential's proposal. Each element's binding energies are tied to one measured line, so the functionals' agreement on their size shows little, and it's their changes between members that test them. The runs have a frozen core, and on our test molecules r²SCAN's 2p shifts of Al, Si, P and S were on average 6 to 7% larger than all-electron PySCF's, by up to 0.6 eV, and some metals' were off by as large a share or more. A small shift whose initial- and final-state parts nearly cancel can be off by a larger one. A member with unlike atoms of an element gives the sort that its note names. Unless the quantity names an element, that atom can be of another element from one member to the next, as the one that binds comes first. Outside metals each face has its own zero, its vacuum level, so a change of binding energy between faces includes that of their potentials, and spectra wouldn't show it as it stands. Members can differ in their site and coverage, and their own records have the known errors."], "members": [{"member": "PH3", "note": "4f7/2 of surface Ir bonded to 9 Ir, and to P of the species; its sort is unchecked against measurements", "r²SCAN": -0.24, "RPBE": -0.24, "PBEsol": -0.26}, {"member": "H2S", "note": "4f7/2 of surface Ir bonded to 9 Ir, and to S of the species", "r²SCAN": -0.29, "RPBE": -0.29, "PBEsol": -0.29}, {"member": "HCl", "note": "4f7/2 of surface Ir bonded to 9 Ir, and to Cl of the species", "r²SCAN": -0.47, "RPBE": -0.47, "PBEsol": -0.44}], "agreement": {"margin": 0.1, "all methods": {"on_each_member's_sign": {"agree": 3, "disagree": 0}, "on_each_pair's_order": {"agree": 2, "disagree": 0, "too_close_to_tell": 1}}, "RPBE against r²SCAN": {"on_each_member's_sign": {"agree": 3, "disagree": 0}, "on_each_pair's_order": {"agree": 2, "disagree": 0, "too_close_to_tell": 1}, "mean_difference": 0.0, "mean_absolute_difference_as_percent_of_the_mean_size": 0.0, "mean_absolute_difference_in_changes_between_members_as_percent_of_their_mean_size": 0.0}, "PBEsol against r²SCAN": {"on_each_member's_sign": {"agree": 3, "disagree": 0}, "on_each_pair's_order": {"agree": 2, "disagree": 0, "too_close_to_tell": 1}, "mean_difference": 0.00333, "mean_absolute_difference_as_percent_of_the_mean_size": 5.0, "mean_absolute_difference_in_changes_between_members_as_percent_of_their_mean_size": 21.7}}}]}